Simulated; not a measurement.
{"formula": "Ti5Ga2C3", "space_group": "R-3m", "property": "Bader charges", "method": {"name": "r²SCAN, with Bader's analysis of the density", "program": "our DFT code", "known_error": "In our tests on over 100 crystals, our DFT code's and VASP's mean charges of an element differed by 0.01 e in the median, and by about 0.3 e at most, in perchlorates, where our DFT code's match a calculation with all the electrons."}, "notes": ["Sites are numbered by element in the order of the structure's list, and are given only where an element's atoms differ by 0.05 e or more.", "A Bader charge is not an oxidation state: in a salt it's usually smaller, and in an alloy it also counts how the atoms share the space.", "Our own script averages the atoms' charges, and gives any maximum of the density on a bond between two like atoms of a non-metal or metalloid to those atoms.", "Electrons between the atoms, as in an electride, count as an atom's unless the density has a maximum there."], "structure": {"cell": {"a": 3.074, "c": 47.414}, "sites": [["Ti", "3a", 0, 0, 0], ["Ti", "6c", 0, 0, 0.1908], ["Ti", "6c", 0, 0, 0.2835], ["Ga", "6c", 0, 0, 0.0964], ["C", "3b", 0, 0, 0.5], ["C", "6c", 0, 0, 0.3606]], "relaxed_in": "r²SCAN", "starting_structure": "a calculated one, made by putting other elements into a structure from the Materials Project or the Crystallography Open Database and relaxing it with the learned potential PET-OMat"}, "values": {"mean_charges_e": {"Ti": 1.58, "Ga": -0.95, "C": -2.0}, "charges_of_unlike_sites_e": {"Ti1": 1.75, "Ti2": 1.52, "Ti3": 1.55, "C1": -2.07, "C2": -1.96}, "mean_basin_volumes_Å3": {"Ti": 9.3, "Ga": 22.1, "C": 12.9}}, "ground_state": {"method": "r²SCAN", "program": "our DFT code", "energy_above_hull_meV_per_atom": 0, "magnetic_order": "none"}, "run_times": {"this_property": ["Our DFT code, r²SCAN single point with Bader charges (10 atoms, 1,024 k-points): 22 s on 4 vCPUs (AMD EPYC)."]}}